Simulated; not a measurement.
{"formula": "Gd3(BO3)2F3", "space_group": "C2/c", "property": "refractive index and optical absorption", "method": {"name": "r²SCAN by independent particles, moved to HSE06's gap, without excitons, local fields, phonons or spin–orbit coupling", "program": "dft", "known_error": "We have no test on magnets, and in our tests on 54 other crystals with direct gaps over 1.2 eV, it missed the refractive index measured below the gap by 3% on average."}, "notes": ["In a magnet one shift for all transitions is crude, and those within an ion's own shell, which colour many such crystals, are missing. r²SCAN misplaces the f levels of Gd, so the transitions from or to them are unreliable.", "The onsets share the error of HSE06's gap. In our tests on 19 crystals other than halides to which it gave over 6 eV, HSE06 missed the measured gap, mostly an edge of absorption, by 0.65 eV on average, and was usually too narrow.", "Coordinates of k are in the reciprocal axes of the conventional cell.", "The remaining notes are on the crystal's structure and ground state.", "The gap in r²SCAN is typically 20 to 30% too narrow, by our tests.", "r²SCAN can choose the wrong magnetic order, or give one to a crystal that really has none."], "caution": "The crystal's structure or ground state is in some doubt; see the notes after the results.", "structure": {"cell": {"a": 12.733, "b": 6.203, "c": 8.271, "beta": 97.33}, "sites": [["Gd", "4e", 0, 0.0998, 0.25], ["Gd", "8f", 0.1771, 0.3944, 0.6785], ["B", "8f", 0.1801, 0.0926, 0.0219], ["O", "8f", 0.1496, 0.2295, 0.1373], ["O", "8f", 0.1482, 0.1055, 0.8573], ["O", "8f", 0.24, 0.4454, 0.4257], ["F", "4e", 0, 0.4792, 0.25], ["F", "8f", 0.052, 0.1783, 0.5388]], "relaxed_in": "r²SCAN", "starting_structure": "a calculated one from the Materials Project"}, "values": {"refractive_index_at_long_wavelengths": 1.72, "electronic_permittivity": 2.96, "refractive_index_at_589_nm": 1.73, "refractive_index_at_589_nm_by_polarisation": {"along a": 1.72, "along b": 1.73, "perpendicular to the ab plane": 1.75}, "birefringence_at_long_wavelengths": 0.027, "birefringence_at_589_nm": 0.027, "abbe_number": 86, "onset_of_direct_absorption_at_1_per_μm_eV": 7.47, "onset_above_band_gap_eV": 0.11, "onset_of_direct_absorption_at_10_per_μm_eV": 8.21, "direct_absorption_at_589_nm_per_μm": 0, "efficiency_of_an_ideal_solar_cell_0.5_μm_thick_by_direct_absorption_percent": 0.0}, "ground_state": {"method": "r²SCAN", "program": "dft", "energy_above_hull_meV_per_atom": 16, "magnetic_order": "ferrimagnetic", "kind_of_order_is_decided_in_this_method": false}, "notes_on_the_results": {"notes": ["Every transition is moved up by 2.76 eV, which makes the least direct gap 7.42 eV, as in HSE06. The band gap in HSE06 is 7.36 eV, and without phonons nothing is absorbed between the two.", "The transition across r²SCAN's least direct gap, at the zone-boundary point k = (1, 0, 0), is weak: its Kane energy 2|p|²/m is 0.04 eV, as a mean over polarisations. That is summed over the 9 transitions within about 0.03 eV of the lowest. The first transition at that point whose mean Kane energy is 1 eV or more lies 2.62 eV higher.", "The polarisations' onsets lie close together: their spread, from where one reaches 1 per μm to where all do, is 0.05 eV.", "Up to 14 eV, the mean ε₂, smoothed, has peaks of 0.59 at 8.4 eV and 4.8 at 11.8 eV.", "The remaining notes are on the crystal's structure and ground state.", "The magnetic order is undecided, since the lowest states are too close to rank with confidence."]}, "run_times": {"this_property": ["HSE06 single point with band energies (28 atoms, 18 k-points, bands at 7 k-points, spin-polarised): 80 s on 16 vCPUs (AMD EPYC).", "r²SCAN single point with independent-particle optics, 2 runs (28 atoms, 120 k-points, spin-polarised): 2.7 min (1 k-point for the optics, 121 empty bands) and 26 min (147 empty bands) on 16 vCPUs (AMD EPYC).", "Together these used 8.1 vCPU-hours."]}}